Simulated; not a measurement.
{"formula": "HgCdS2", "space_group": "P3m1", "property": "Seebeck coefficient against doping and temperature", "of": {"carriers": "electrons"}, "method": {"name": "Boltzmann equation at a constant relaxation time, on r²SCAN's bands with spin–orbit coupling and without rVV10", "program": "The DFT code and BoltzTraP2 26.3.1", "known_error": "In our tests on 18 doped crystals with gaps under 1 eV in r²SCAN, it missed 76 measured coefficients by 24 μV/K in the median, and nine in ten by under 100."}, "notes": ["BoltzTraP2 interpolated the bands from 78 k-points that symmetry leaves distinct, and misses further points near the edges by about 3 meV.", "Each mass is that of one parabolic band with as many electrons and the same conductivity or Seebeck coefficient. Those are of the electrons alone, and count the undoped crystal's own among them.", "The values without an axis are for grains of all orientations side by side.", "While one sign of carrier conducts, the coefficient depends on how the relaxation time changes with energy, and not on its length. The second set of values has scattering in proportion to the density of states, which in doped crystals missed measurements by more, nearly always falling short, and sometimes had the wrong sign.", "The highest power factor is sought among the dopings of 10¹⁷ to 10²¹ per cm³ that give the coefficient the carriers' own sign, and leave the Fermi level within 0.5 eV of the gap.", "Doping only moves the Fermi level in the static crystal's bands, which is crude at 10²¹ per cm³. Phonon drag and polarons are left out, and whether the crystal can be so doped or so heated isn't calculated.", "The remaining notes are on the crystal's structure and ground state.", "Without spin–orbit coupling, a narrow gap in r²SCAN+rVV10 of a compound of Sb, Te, Hg or Tl can be too wide as well as too narrow."], "caution": "Some of these results are doubtful; see the notes after them.", "structure": {"cell": {"a": 4.159, "c": 6.765}, "sites": [["Hg", "1a", 0, 0, 0], ["Cd", "1b", "1/3", "2/3", 0.497], ["S", "1a", 0, 0, 0.378], ["S", "1b", "1/3", "2/3", 0.8727]], "relaxed_in": "r²SCAN+rVV10", "starting_structure": "a calculated one, made by putting other elements into a structure from the Materials Project or the Crystallography Open Database and relaxing it with the learned potential PET-OMat"}, "values": {"net_doping_per_cm3": [1e+18, 1e+19, 1e+20, 1e+21], "seebeck_coefficient_microvolt_per_K": {"300 K": [-185, -61, null, null], "600 K": [-276, -117, null, null], "900 K": [-277, -163, null, null]}, "seebeck_coefficient_with_scattering_by_density_of_states_microvolt_per_K": {"300 K": [-131, -24, null, null], "600 K": [-211, -58, null, null], "900 K": [-236, -93, null, null]}, "seebeck_coefficient_by_axis_microvolt_per_K": {"a": {"300 K": [-184, -61, null, null], "600 K": [-276, -116, null, null], "900 K": [-273, -163, null, null]}, "c": {"300 K": [-186, -62, null, null], "600 K": [-278, -118, null, null], "900 K": [-287, -165, null, null]}}, "conductivity_over_relaxation_time_1e18_per_ohm_m_s": {"300 K": [0.3, 2.3, null, null], "600 K": [0.26, 2.2, null, null], "900 K": [0.33, 2.0, null, null]}, "conductivity_over_relaxation_time_by_axis_1e18_per_ohm_m_s": {"a": {"300 K": [0.31, 2.4, null, null], "600 K": [0.27, 2.2, null, null], "900 K": [0.34, 2.1, null, null]}, "c": {"300 K": [0.27, 2.2, null, null], "600 K": [0.24, 2.0, null, null], "900 K": [0.31, 1.9, null, null]}}, "undoped_seebeck_coefficient_microvolt_per_K": {"600 K": -398, "900 K": -258}, "undoped_seebeck_coefficient_with_scattering_by_density_of_states_microvolt_per_K": {"600 K": -443, "900 K": -283}, "undoped_seebeck_coefficient_by_axis_microvolt_per_K": {"a": {"600 K": -385, "900 K": -246}, "c": {"600 K": -428, "900 K": -284}}, "undoped_conductivity_over_relaxation_time_1e18_per_ohm_m_s": {"600 K": 0.018, "900 K": 0.2}, "undoped_conductivity_over_relaxation_time_by_axis_1e18_per_ohm_m_s": {"a": {"600 K": 0.019, "900 K": 0.21}, "c": {"600 K": 0.016, "900 K": 0.18}}, "undoped_carriers_of_each_sign_per_cm3": {"600 K": 6.2e+16, "900 K": 7.9e+17}, "fermi_level_above_the_conduction_band_bottom_eV": {"300 K": [0.03, 0.17, null, null], "600 K": [-0.03, 0.15, null, null], "900 K": [-0.08, 0.12, null, null]}, "conductivity_mass_in_electron_masses": {"300 K": [0.095, 0.12, null, null], "600 K": [0.11, 0.13, null, null], "900 K": [0.13, 0.14, null, null]}, "seebeck_mass_in_electron_masses": {"300 K": [0.084, 0.097, null, null], "600 K": [0.091, 0.1, null, null], "900 K": [0.1, 0.11, null, null]}, "highest_power_factor_over_relaxation_time_1e10_W_per_m_K2_s": {"300 K": 1.1, "600 K": 3.0, "900 K": 5.6}, "doping_at_that_power_factor_per_cm3": {"300 K": 2e+18, "600 K": 8e+18, "900 K": 2e+19}, "seebeck_coefficient_at_that_power_factor_microvolt_per_K": {"300 K": -135, "600 K": -130, "900 K": -126}, "gap_of_these_bands_eV": 0.57}, "ground_state": {"method": "r²SCAN+rVV10", "program": "dft", "energy_above_hull_meV_per_atom": 25, "magnetic_order": "none"}, "notes_on_the_results": {"notes": ["The undoped crystal's own electrons and holes change the coefficient by 10 μV/K or more up to 10¹⁸ per cm³ at 900 K, and the second set's often at heavier doping and lower temperature too. Those values hang on the gap, and on giving electrons and holes the same relaxation time. r²SCAN usually makes a gap too narrow. HSE06 gives these bands a gap of 1.17 eV.", "The bands have a gap of 0.57 eV, against a gap of 0.60 eV without spin–orbit coupling.", "Within 0.3 eV of their bottom, the conduction bands have minima at Γ (one valley).", "The undoped values hang on the gap, and the coefficient above all on the assumption that electrons and holes have the same relaxation time. At 600 K they hold only for a perfect crystal, since a real one's defects can outnumber so few carriers. At 300 K the gap is too wide for the sums to give them.", "A null Seebeck coefficient at one doping is where the Fermi level would lie over 0.5 eV beyond the gap, which wasn't calculated."]}, "run_times": {"this_property": ["r²SCAN single point, 2 runs (4 atoms): 4 s (144 k-points) and 8 s (450 k-points) on 4 vCPUs (Intel Xeon 6975P-C).", "r²SCAN single point with band energies, 2 runs (4 atoms, 288 k-points): 8 s (bands at 4 k-points) and 15 s (bands at 173 k-points) on 4 vCPUs (Intel Xeon).", "r²SCAN+SOC single point with band energies, 4 runs (4 atoms, 240 k-points): from 8 s (bands at 6 k-points) to 22 s (bands at 56 k-points) on 4 vCPUs (Intel Xeon), summing to 64 s.", "BoltzTraP2, band interpolation and Boltzmann transport (4 atoms, 12 bands, 78 irreducible k-points): 25 s on 4 vCPUs (Intel Xeon).", "BoltzTraP2, band interpolation and search for valleys (4 atoms, 12 bands, 78 irreducible k-points): 35 s on 4 vCPUs (AMD EPYC).", "Together these used 11 vCPU-minutes."]}}